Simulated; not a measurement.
{"property": "hyperfine couplings of a paramagnetic defect, as ESR and ENDOR would see them", "host": "wurtzite ZnO", "formula": "ZnO", "defect": "Au on a site of Zn", "symbol": "Au_Zn", "charge": 2, "spin_S": "1/2", "method": "Every coupling is calculated by DFT, and not measured, in the plane-wave PAW program VASP 6.6.1 (a patched build), with the tensors as in Szász, Hornos, Marsman and Gali (Phys. Rev. B 88, 075202). Each is under its method's name: the screened hybrid HSE06; DD-PBE0, an unscreened hybrid with a share of 1/ε∞ = 0.229 of exact exchange (with ε∞ from r²SCAN in our DFT code); the meta-GGA r²SCAN; or the GGA PBEsol. With less exact exchange a trapped carrier tends to spread further. The cell has 140 sites, on r²SCAN's lattice from our DFT code, with the Γ point alone, a cutoff of 400 eV and the PAW files Au, O and Zn_GW. The starting structure and the spin came from an earlier search over sites, shapes and spins, in r²SCAN and HSE06 in our DFT code. HSE06 relaxed it at that spin, aiming at forces under 0.05 eV/Å. Each method was then made self-consistent at that one structure and spin, from HSE06's orbitals. To show the one k-point's error, which is probably smaller in the hybrids, PBEsol was also run on a 2×2×2 Monkhorst–Pack mesh. The contact term includes VASP's perturbative term for the core's polarisation at Au and O, which VASP finds with a GGA's potential in every method. It leaves out the frozen core's polarisation at Zn. No quadrupole coupling is given for Au, as the field gradient there depends too much on the PAW file or on spin–orbit coupling. The calculation is scalar-relativistic, with no spin–orbit coupling, and so has no g shift and no orbital term. It has no vibrations either. Nuclear spins, moments and abundances are from EasySpin's table, after Stone (IAEA INDC(NDS)-0658 and 0650). For Zn the quadrupole moment is from Stone's later table (INDC(NDS)-0833).", "lab_check": "For transition-metal guests' own nuclei, the method missed its check against 28 measured couplings: HSE06's median error in a coupling's size was 39%, with 8 within 30%. DD-PBE0's was 39%, r²SCAN's 51% and PBEsol's 48%. Even the 16 d³ and d⁵ ions of V to Fe, which have little orbital moment, were all too small in size in HSE06, by 30 to 57%. The 5 d⁷ and d⁸ ions of Co, Ni and Cu, whose orbital term is left out, were all too large, by 15 to 216%. For nuclei other than transition-metal guests' own, the method passed its check against 73 measured couplings of 45 centres: HSE06's median error in a coupling's size was 7%, with 65 within 30%. DD-PBE0's was 7%, r²SCAN's 10% and PBEsol's 19%. HSE06's median error in 16 measured quadrupole couplings' sizes was 8%, and 58 of 71 centres had the point group of their source's model. Signs weren't checked, and many of the measured values were read from abstracts or from others' tables. Another 8 measured centres have no finished calculation.", "known_error": "In tests in HSE06 on a few centres, the largest coupling of the atom with the most spin changed by up to 7% in a cell twice as large (5 centres, in SiC, AlN, Si₃N₄ and HfO₂), by up to 3% with a higher cutoff and finer grids (9 centres), and by under 1% when relaxed further (10). In the first two of those tests, weaker couplings changed by up to 11% and 6%. All of those were at the Γ point. For five more centres in smaller cells of InGaZnO₄, In₂O₃ and ZnO, three of them at a mean-value point, the higher cutoff and finer grids changed none by over 4%. In narrower gaps the spin reaches further, and the errors are larger: for Se⁺ in Si, in PBEsol, 512 sites on a mesh changed the nearest Si's coupling by about 20%, and a weaker one by over a factor of two. Each PAW file was tested on a few small radicals or free ions, against all-electron X2C in PySCF in the same functional, with the coupling's operator by our own code. Each isotope below has VASP's error in a for the worst test with s-like spin, and for the worst with pure p or d spin, whose a comes from polarisation alone, where there was such a test. Those errors are percentages of the all-electron HSE06 value, and a positive one lies on the side away from zero. With p or d spin, much of r²SCAN's and PBEsol's difference from HSE06 in a is this error in the core's treatment, so b and the atoms' spins compare the functionals more fairly. The field gradients weren't tested in that way. Quadrupole couplings of B, Zn, Ga, Ge and In may be somewhat off. Searching 47 defects again, with three times the random moves, found a state that was over 0.1 eV lower at 5 of their 154 stable charges (3%), all in oxides.", "definitions": "Couplings are for H = S·A·I, with the state's whole spin S, and include the sign of the isotope's magnetic moment. The isotropic part a is the contact term. The axial part b is half of the dipolar principal value of largest size, so an axial tensor has a + 2b along its axis and a − b across it. At g = 2, 28.0 MHz splits a line by 1 mT. Vzz is the electric field gradient's principal value of largest size, and η is |Vxx − Vyy|/|Vzz|. In the methods other than HSE06, b and Vzz are from the principal values whose axes lie nearest to HSE06's. An atom's spin is the net spin, in electrons, of all the space that is nearer to it than to any other atom, so a vacancy's is shared among its neighbours. The parts by angular momentum are those within its PAW sphere, which misses much of a diffuse orbital and can take in some of a neighbour's. Places are in Å from the defect's middle. They and the axes are in the Cartesian frame of the primitive cell below. A small v is a vacancy.", "notes": ["In PBEsol on the mesh a level is partly filled, or a filled one lies above an empty one, so there the state isn't a gapped ground state at this spin.", "Spin lies in the d shell of Au. Except in high-spin d⁵ and octahedral d³, the missing orbital term can change its couplings by up to a factor of three, or even their sign."], "structure_in_HSE06": {"in_words": "One Au lies 0.42 Å from a 4-fold site of Zn, with 5 O at 2.01 to 2.31 Å. Of the host's other atoms, these have drawn apart: O–Zn from 1.98 to 3.37 Å.", "atoms_as_element_x_y_z_spin": ["Au 0.00 0.00 0.00 0.21", "O 1.90 -0.62 -0.21 0.05", "O -1.90 -0.62 -0.21 0.05", "O 0.00 0.14 -2.02 0.01", "O 0.00 0.15 2.03 0.01", "O 0.00 2.30 -0.25 0.57"]}, "spin_on_all_atoms_by_element": {"HSE06": {"Au": 0.21, "O": 0.77, "Zn": 0.02}, "DD-PBE0": {"Au": 0.21, "O": 0.76, "Zn": 0.03}, "r²SCAN": {"Au": 0.18, "O": 0.74, "Zn": 0.09}, "PBEsol": {"Au": 0.15, "O": 0.72, "Zn": 0.13}, "PBEsol on the mesh": {"Au": 0.17, "O": 0.71, "Zn": 0.12}}, "isotopes": {"¹⁹⁷Au": {"I": "3/2", "γ/2π_MHz/T": 0.741, "Q_barn": 0.547, "natural_abundance_percent": 100.0, "tests_on_radicals": {"with pure d spin": {"all_electron_a_in_HSE06_MHz": -179, "VASP's_error_percent": {"HSE06": -9, "PBEsol": 14}}, "with s-like spin": {"all_electron_a_in_HSE06_MHz": 2786, "VASP's_error_percent": {"HSE06": 5, "r²SCAN": 8, "PBEsol": 12}}, "VASP's_error_in_b_in_HSE06_percent": 25}}, "¹⁷O": {"I": "5/2", "γ/2π_MHz/T": -5.774, "Q_barn": -0.0256, "natural_abundance_percent": 0.038, "tests_on_radicals": {"with s-like spin": {"all_electron_a_in_HSE06_MHz": -275, "VASP's_error_percent": {"HSE06": 3, "r²SCAN": 15, "PBEsol": 6}}, "with pure p spin": {"all_electron_a_in_HSE06_MHz": -58.8, "VASP's_error_percent": {"HSE06": 5, "r²SCAN": 69, "PBEsol": 19}}, "VASP's_error_in_b_in_HSE06_percent": 2}}, "⁶⁷Zn": {"I": "5/2", "γ/2π_MHz/T": 2.669, "Q_barn": 0.122, "natural_abundance_percent": 4.1, "tests_on_radicals": {"with s-like spin": {"all_electron_a_in_HSE06_MHz": 577, "VASP's_error_percent": {"HSE06": -2, "r²SCAN": -1, "PBEsol": 0}}, "VASP's_error_in_b_in_HSE06_percent": 3}}}, "about_the_shells": "No symmetry was imposed on the runs. The approximate point group has those of the crystal's operations that keep the nearby atoms within 0.07 Å (0.2 Å in a flexible network, if its bonds match), and the main spins and their couplings within 15%, in HSE06 or on a mesh if one was run. Spins and tensors are averaged over it, since the supercell and its k-point often have less symmetry than the defect. Where they split like nuclei by more than that, the group found is too low. A shell is the nuclei of one element that lie about as far from the defect's middle and whose principal values match within about 5% of the largest, by symmetry or by chance. Its values are their mean, and its place, neighbours and axis are those of one of them. Only the defect's own atoms, those with the most spin and the most strongly coupled are given, and none that lies nearly as close to the defect's image in the next cell. The values are for one frozen structure, whose spin can be gathered on fewer atoms than ESR finds. A real centre that hops or tunnels between like distortions shows their average, and one on another of the host's sites may differ.", "approximate_point_group": "Cs", "shells": [{"nucleus": "¹⁹⁷Au", "count": 1, "role": "the defect's own", "place_Å": "0.00 0.00 0.00", "from_the_nearest_atom_with_the_most_spin_Å": 2.31, "neighbours": "5 O at 2.01 to 2.31 Å", "spin_on_each_atom": {"HSE06": 0.208, "DD-PBE0": 0.211, "r²SCAN": 0.178, "PBEsol": 0.149, "PBEsol on the mesh": 0.172}, "spin_in_its_sphere_in_HSE06": {"p": 0.006, "d": 0.188}, "isotropic_a_MHz": {"r²SCAN": 12.6, "PBEsol": 15.3, "PBEsol on the mesh": 15.5}, "core's_part_of_a_in_HSE06_MHz": -33.9, "axial_b_MHz": {"HSE06": 10.9, "DD-PBE0": 10.9, "r²SCAN": 8.27, "PBEsol": 7.02, "PBEsol on the mesh": 8.11}, "principal_values_in_HSE06_MHz": [-38.8, -31.1, -2.38], "axis_of_b_in_HSE06": "0.00 1.00 -0.05"}, {"nucleus": "¹⁷O", "count": 1, "role": "the one with the most spin in HSE06", "place_Å": "0.00 2.30 -0.25", "neighbours": "3 Zn at 2.01 to 2.03 Å and 1 Au at 2.31 Å", "spin_on_each_atom": {"HSE06": 0.565, "DD-PBE0": 0.554, "r²SCAN": 0.39, "PBEsol": 0.293, "PBEsol on the mesh": 0.327}, "spin_in_its_sphere_in_HSE06": {"s": 0.012, "p": 0.484}, "isotropic_a_MHz": {"HSE06": -62.6, "DD-PBE0": -59.6, "r²SCAN": -69.8, "PBEsol": -28.2, "PBEsol on the mesh": -29.8}, "core's_part_of_a_in_HSE06_MHz": 78.3, "axial_b_MHz": {"HSE06": -90.0, "DD-PBE0": -88.4, "r²SCAN": -62.7, "PBEsol": -45.4, "PBEsol on the mesh": -50.5}, "principal_values_in_HSE06_MHz": [-243, 27.5, 27.4], "axis_of_b_in_HSE06": "0.00 0.99 -0.13", "quadrupole_coupling_eQVzz/h_MHz": {"HSE06": -10.4, "DD-PBE0": -10.1, "r²SCAN": -6.48, "PBEsol": -4.48, "PBEsol on the mesh": -5.07}, "η_in_HSE06": 0.1}, {"nucleus": "¹⁷O", "count": 2, "place_Å": "1.90 -0.62 -0.21", "from_the_nearest_atom_with_the_most_spin_Å": 3.48, "neighbours": "3 Zn at 1.95 to 2.06 Å and 1 Au at 2.01 Å", "spin_on_each_atom": {"HSE06": 0.047, "DD-PBE0": 0.048, "r²SCAN": 0.045, "PBEsol": 0.042, "PBEsol on the mesh": 0.045}, "spin_in_its_sphere_in_HSE06": {"s": 0.001, "p": 0.041}, "isotropic_a_MHz": {"HSE06": -4.02, "DD-PBE0": -3.81, "r²SCAN": -6.75, "PBEsol": -2.18, "PBEsol on the mesh": -2.43}, "core's_part_of_a_in_HSE06_MHz": 6.87, "axial_b_MHz": {"HSE06": -9.37, "DD-PBE0": -9.42, "r²SCAN": -8.78, "PBEsol": -7.49, "PBEsol on the mesh": -7.79}, "principal_values_in_HSE06_MHz": [-22.8, 6.48, 4.23], "axis_of_b_in_HSE06": "-0.27 0.96 0.04", "quadrupole_coupling_eQVzz/h_MHz": {"HSE06": -6.51, "DD-PBE0": -6.45, "r²SCAN": -5.85, "PBEsol": -5.27, "PBEsol on the mesh": -5.39}, "η_in_HSE06": 0.33}, {"nucleus": "⁶⁷Zn", "count": 2, "place_Å": "-1.72 3.12 0.36", "from_the_nearest_atom_with_the_most_spin_Å": 2.01, "neighbours": "4 O at 1.94 to 2.01 Å", "spin_on_each_atom": {"HSE06": 0.008, "DD-PBE0": 0.009, "r²SCAN": 0.014, "PBEsol": 0.016, "PBEsol on the mesh": 0.017}, "spin_in_its_sphere_in_HSE06": {"s": -0.004, "p": -0.002, "d": 0.015}, "isotropic_a_MHz": {"HSE06": -16.1, "DD-PBE0": -16.0, "r²SCAN": -16.0, "PBEsol": -10.3, "PBEsol on the mesh": -11.4}, "axial_b_MHz": {"HSE06": -1.82, "DD-PBE0": -1.88, "r²SCAN": -2.38, "PBEsol": -2.26, "PBEsol on the mesh": -2.38}, "principal_values_in_HSE06_MHz": [-19.8, -15.5, -13.2], "axis_of_b_in_HSE06": "0.31 0.26 0.91", "quadrupole_coupling_eQVzz/h_MHz": {"HSE06": 13.3, "DD-PBE0": 13.2, "r²SCAN": 10.7, "PBEsol": 9.24, "PBEsol on the mesh": 9.78}, "η_in_HSE06": 0.17}, {"nucleus": "¹⁷O", "count": 2, "place_Å": "1.61 4.94 -0.32", "from_the_nearest_atom_with_the_most_spin_Å": 3.09, "neighbours": "4 Zn at 1.94 to 1.98 Å", "spin_on_each_atom": {"HSE06": 0.028, "DD-PBE0": 0.029, "r²SCAN": 0.038, "PBEsol": 0.036, "PBEsol on the mesh": 0.037}, "spin_in_its_sphere_in_HSE06": {"s": 0.001, "p": 0.026}, "isotropic_a_MHz": {"HSE06": -4.27, "DD-PBE0": -4.1, "r²SCAN": -5.96, "PBEsol": -2.95, "PBEsol on the mesh": -2.42}, "core's_part_of_a_in_HSE06_MHz": 4.33, "axial_b_MHz": {"HSE06": -5.12, "DD-PBE0": -5.24, "r²SCAN": -6.59, "PBEsol": -5.95, "PBEsol on the mesh": -6.08}, "principal_values_in_HSE06_MHz": [-14.5, 0.89, 0.82], "axis_of_b_in_HSE06": "0.36 0.93 -0.09", "quadrupole_coupling_eQVzz/h_MHz": {"HSE06": -0.59, "DD-PBE0": -0.61, "r²SCAN": -0.68, "PBEsol": -0.63, "PBEsol on the mesh": -0.64}, "η_in_HSE06": 0.42}, {"nucleus": "⁶⁷Zn", "count": 1, "place_Å": "0.00 2.17 -2.27", "from_the_nearest_atom_with_the_most_spin_Å": 2.03, "neighbours": "4 O at 1.93 to 2.05 Å", "spin_on_each_atom": {"HSE06": -0.002, "DD-PBE0": -0.001, "r²SCAN": 0.0, "PBEsol": 0.001, "PBEsol on the mesh": 0.001}, "spin_in_its_sphere_in_HSE06": {"s": -0.003, "p": -0.003, "d": 0.003}, "isotropic_a_MHz": {"HSE06": -10.4, "DD-PBE0": -10.2, "r²SCAN": -9.27, "PBEsol": -7.36, "PBEsol on the mesh": -7.66}, "axial_b_MHz": {"HSE06": 0.5, "DD-PBE0": 0.51, "r²SCAN": 0.54, "PBEsol": 0.51, "PBEsol on the mesh": 0.47}, "principal_values_in_HSE06_MHz": [-11.0, -10.8, -9.39], "axis_of_b_in_HSE06": "0.00 0.84 0.54", "quadrupole_coupling_eQVzz/h_MHz": {"HSE06": 21.9, "DD-PBE0": 21.9, "r²SCAN": 20.5, "PBEsol": 19.8, "PBEsol on the mesh": 19.8}, "η_in_HSE06": 0.32}, {"nucleus": "¹⁷O", "count": 1, "place_Å": "0.00 0.15 2.03", "from_the_nearest_atom_with_the_most_spin_Å": 3.13, "neighbours": "1 Au at 2.03 Å and 3 Zn at 2.04 to 2.10 Å", "spin_on_each_atom": {"HSE06": 0.011, "DD-PBE0": 0.011, "r²SCAN": 0.014, "PBEsol": 0.014, "PBEsol on the mesh": 0.014}, "spin_in_its_sphere_in_HSE06": {"p": 0.011}, "isotropic_a_MHz": {"HSE06": -2.31, "DD-PBE0": -2.27, "r²SCAN": -2.96, "PBEsol": -1.48, "PBEsol on the mesh": -1.94}, "core's_part_of_a_in_HSE06_MHz": 1.78, "axial_b_MHz": {"HSE06": -3.47, "DD-PBE0": -3.47, "r²SCAN": -3.34, "PBEsol": -2.94, "PBEsol on the mesh": -2.77}, "principal_values_in_HSE06_MHz": [-9.25, 2.12, 0.21], "axis_of_b_in_HSE06": "0.00 -0.65 0.76", "quadrupole_coupling_eQVzz/h_MHz": {"HSE06": -7.49, "DD-PBE0": -7.43, "r²SCAN": -7.05, "PBEsol": -6.59, "PBEsol on the mesh": -6.63}, "η_in_HSE06": 0.03}, {"nucleus": "¹⁷O", "count": 1, "place_Å": "0.00 0.14 -2.02", "from_the_nearest_atom_with_the_most_spin_Å": 2.79, "neighbours": "1 Au at 2.02 Å and 3 Zn at 2.02 to 2.05 Å", "spin_on_each_atom": {"HSE06": 0.012, "DD-PBE0": 0.012, "r²SCAN": 0.014, "PBEsol": 0.014, "PBEsol on the mesh": 0.013}, "spin_in_its_sphere_in_HSE06": {"p": 0.012}, "isotropic_a_MHz": {"HSE06": -0.95, "DD-PBE0": -0.86, "r²SCAN": -1.72, "PBEsol": -0.59, "PBEsol on the mesh": -1.03}, "core's_part_of_a_in_HSE06_MHz": 2.1, "axial_b_MHz": {"HSE06": -3.84, "DD-PBE0": -3.83, "r²SCAN": -3.53, "PBEsol": -3.04, "PBEsol on the mesh": -2.89}, "principal_values_in_HSE06_MHz": [-8.64, 3.8, 1.99], "axis_of_b_in_HSE06": "0.00 0.64 0.77", "quadrupole_coupling_eQVzz/h_MHz": {"HSE06": -6.58, "DD-PBE0": -6.52, "r²SCAN": -6.19, "PBEsol": -5.78, "PBEsol on the mesh": -5.82}, "η_in_HSE06": 0.08}], "agreement_between_methods": {"about": "Each is against HSE06. The overlap is 1 − Σ|s − s′|/Σ(|s| + |s′|) over all atoms, and is 1 where their spins are the same. The counts and the mean are over the shells above that have a principal value of 5 MHz or more in HSE06, and the mean is of the changes' sizes, in the principal value whose axis lies nearest to that of HSE06's largest. DD-PBE0 has nearly HSE06's share of exact exchange in this host, so their agreement is little test.", "DD-PBE0": {"overlap_of_the_atoms'_spins": 0.99, "shells_with_the_same_sign_of_a": "8 of 8", "same_strongest_shell": true, "mean_change_in_the_largest_principal_value_percent": 2}, "r²SCAN": {"overlap_of_the_atoms'_spins": 0.79, "shells_with_the_same_sign_of_a": "7 of 8", "same_strongest_shell": true, "mean_change_in_the_largest_principal_value_percent": 23}, "PBEsol": {"overlap_of_the_atoms'_spins": 0.66, "shells_with_the_same_sign_of_a": "7 of 8", "same_strongest_shell": true, "mean_change_in_the_largest_principal_value_percent": 37}}, "host_crystal": {"space_group": "P6_3mc", "primitive_cell_Å": ["3.2354 0.0000 0.0000", "-1.6177 2.8020 0.0000", "0.0000 0.0000 5.2115"], "supercell_matrix": [[2, 4, -1], [1, -3, -1], [-4, -3, -1]], "nearest_image_Å": 12.4}, "run_times": ["a rough start in PBEsol or PBEsol+U, an HSE06 relaxation, and the couplings in HSE06 and then in the three other methods, and in PBEsol on a mesh, in VASP (140 atoms): 7,836 s on 32 vCPUs (AMD EPYC)."]}